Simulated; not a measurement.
{"formula": "Na6RuF12", "space_group": "P-1", "property": "magnetic ground state among collinear orders", "method": {"name": "r²SCAN", "program": "dft", "known_error": "On insulators without a U in our tests, it told rightly whether a magnet has a net moment or is an antiferromagnet in 124 of 135, missed measured ordered moments by 0.4 μB on average, and gave an order to 9 of 22 that really have none. Its competing phases and elements may have used any of our builds. Put on one zero, their energies agreed within 0.13 meV per atom in nine of ten, but about one magnetic run in fifty ended in another state."}, "notes": ["The moments are spins alone, and a site's is that within a sphere whose radius is about 0.4 of its atom's shortest bond. That holds only a third to three quarters of a 4d or 5d ion's spin.", "A label such as F5 counts that element's sites, in the structure's order."], "caution": "Some of these results are doubtful; see the notes after them.", "values": {"magnetic_order": "ferromagnetic", "kind_of_order_is_decided_in_this_method": false, "net_moment_μB_per_formula_unit": 4.0, "magnetisation_T": 0.18, "site_moments_μB": {"Ru": 1.62, "F5": 0.05, "F6": 0.46, "F2": 0.13, "F1": 0.11, "F4": 0.11}, "list_of_orders": [{"order": "parallel spins (a net 4.0 μB per formula unit)", "energy_meV_per_magnetic_atom": 0}, {"order": "spins opposed in none of the Ru–Ru pairs at 6.23 Å, all at 6.26 Å and none at 6.95 Å", "energy_meV_per_magnetic_atom": 0.4}, {"order": "spins opposed in none of the Ru–Ru pairs at 6.23 Å, none at 6.26 Å and all at 6.95 Å", "energy_meV_per_magnetic_atom": 0.5}, {"order": "spins opposed in none of the Ru–Ru pairs at 6.23 Å, none at 6.26 Å and all at 6.95 Å, with other directions of the spins on F (a net 1.0 μB per formula unit)", "energy_meV_per_magnetic_atom": 0.5}, {"order": "spins opposed in all of the Ru–Ru pairs at 6.23 Å, none at 6.26 Å and none at 6.95 Å", "energy_meV_per_magnetic_atom": 0.5}]}, "structure": {"cell": {"a": 6.225, "b": 6.259, "c": 6.953, "alpha": 73.63, "beta": 83.84, "gamma": 89.57}, "sites": [["Na", "2i", 0.1069, 0.3585, 0.3822], ["Na", "2i", 0.3521, 0.639, 0.8436], ["Na", "2i", 0.4642, 0.7457, 0.353], ["Ru", "1a", 0, 0, 0], ["F", "2i", 0.0188, 0.2726, 0.0591], ["F", "2i", 0.059, 0.8658, 0.2645], ["F", "2i", 0.2357, 0.5212, 0.6007], ["F", "2i", 0.2949, 0.0161, 0.9091], ["F", "2i", 0.3566, 0.5511, 0.1655], ["F", "2i", 0.4122, 0.1078, 0.4051]], "relaxed_in": "r²SCAN", "starting_structure": "a calculated one from the Alexandria database"}, "ground_state": {"method": "r²SCAN", "program": "dft", "energy_above_hull_meV_per_atom": 56}, "notes_on_the_results": {"notes": ["By their coarse meshes of k-points, the list's energies can be several meV off.", "The lowest orders that were compared lie within 1 meV per magnetic atom of each other, so in this method the crystal would order only below about 10 K, if at all, unless other pairs of spins couple more strongly.", "The crystal's relaxation began in space group R-3 with 19 atoms in the primitive cell, and didn't keep that symmetry.", "The magnetic order is undecided, since the lowest states are too close to rank with confidence. One of them has opposed spins and no net moment, and the values are for another.", "This is the lowest state found from 26 collinear starts. The list's distances and energies, per Ru, are from rougher runs with fewer k-points, on one structure close to the final one. With the two compared states relaxed and with the full k-points, the best other state (spins opposed in none of the pairs at 6.23 Å, none at 6.26 Å and half at 6.95 Å) lies 0.3 meV per Ru higher. That state (spins opposed in none of the pairs at 6.23 Å, none at 6.26 Å and half at 6.95 Å) ends in a cell of another shape, which differs from this one by a strain of up to 21%, so the difference isn't a coupling of the spins alone. In the list, each spin on F was started as it lies to its nearest metal spin in this state, unless it has other directions. The list leaves out further states, from +0.5 up.", "The starting structure's symmetry leaves electrons in a partly filled degenerate level, so strains that split it were tried too, and led to this state.", "Parallel spins gain 214 meV per Ru on leaving the crystal's symmetry, under which the electrons share a degenerate level's orbitals equally. That comes from filling some of those orbitals rather than others, together with the distortion, and mostly from the filling if the atoms hardly move.", "Without a U, the gap in r²SCAN of a compound with moments on an open d shell can be several times too narrow.", "The ground state leaves out spin–orbit coupling, which is strong on Ru, and can change or remove the moments, and with them the order and any gap."]}}